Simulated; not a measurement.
{"material": "amorphous DyLaO₃ on monolayer MoS₂", "family": "amorphous insulators on monolayer channels", "design": {"channel": "MoS2", "host": "Dy", "guest": "La", "share": 0.5, "nitrogen": 0}, "what": "one periodic stack of amorphous DyLaO₃ and monolayer MoS₂, with two interfaces", "formula": "Dy21La21Mo12H8O67S24", "method": "A stack is periodic, with one perfect trigonal prismatic sheet of 12 formula units between the two faces of a film of the insulator. The film was melted and quenched alone by the learned potential PET-MAD, with every mass set to 25 u, and four hydrogens on each face, which extra anions balance (two H₂O in an oxide). Restraints kept it within 21 Å, the anions apart, and each hydrogen on an anion near its face. That potential, with D3's dispersion, laid the sheet on the film and set the stack's height. Then r²SCAN+rVV10 relaxed its atoms for up to about eight steps at Γ, and r²SCAN at one other k-point lined up the sheet and the film's middle by the potentials at their atoms. The insulator's edges are medians over 6 cells of the glass alone, which PET-MAD quenched and r²SCAN relaxed. They are from PBE0 with 1/ε∞ of exact exchange, in one snapshot of PET-MAD's zero-point and 300 K vibrations. The sheet is cut from the 2H crystal, as r²SCAN+rVV10 relaxes that. Its edges are the free sheet's in HSE06, each moved as spin–orbit coupling moves r²SCAN's. The code is our DFT code, but for the crystal, the spin–orbit shifts and the glass's ε∞, which are VASP's.", "check_against_measurements": {"summary": "This method failed its check, against 20 barriers for holes by photoemission on MoS₂ and WS₂ of one or more layers. A change of insulator was 1.31 eV off (root mean square), where 0.5 was allowed and predicting no change gives 1.28. The values were 1.0 eV off, and the worst, one each of TiO₂ and ZnO, 2.5 eV. Three changes of channel on silica were 0.95 eV off, against 0.57. Six conduction edges by internal photoemission were from 0.4 eV too low to 1.4 eV too high. These figures are from before hydrogen was tethered to the anions in the melt. The channel's gap, which the barrier for electrons subtracts, is unchecked, as are the density, the permittivity and the bonds.", "properties": {}}, "known_limit": "Where our DFT code holds a lanthanide's 4f shell in the core, it uses pslibrary's PAW files with an added f projector. That projector was set by agreement with VASP, so a repeat in VASP isn't wholly independent.", "caveats": ["The barriers rest on the dipoles of the film's faces, which the potential and the assumed amount of hydrogen set, and the standard errors leave that out. The potential feels no long-range field, and nothing keeps a film unpolarised. So a stack's barriers are for the film's middle, between faces whose own can differ by 2 eV. An insulator that is grown on a sheet may meet it quite differently, and its screening of the sheet's gap isn't included.", "A stack has a gap if r²SCAN gives it over 0.3 eV at its one k-point. The others are averaged in, and the mean is unsound if they are the majority.", "The learned potential treated Dy as Y. DFT has Dy with its 4f shell in the core, so the edges leave out any 4f levels.", "By our own rule, a cell is partly crystallised if its cations' strongest Bragg peak is over half a perfect crystal's. Glassy ones have 0.15 to 0.4 of it, and some lie between.", "The hybrid's gaps of these glasses can miss those of real films by about 2 eV either way. Silica's is 9.9 eV against a measured 8.9 (Afanas'ev and Stesmans, 2000).", "The quick quench leaves defects in some films, such as molecules of water, or silicon with under four anions."], "this_stack": {"electron_barrier_ev": 3.866, "hole_barrier_ev": -0.676, "r2scan_gap_at_one_k_point_ev": 0.528}, "mean_of_all_stacks": {"electron_barrier_ev": 3.378, "hole_barrier_ev": -0.187, "percent_with_a_gap": 100.0}, "partly_crystallised": false, "strongest_bragg_peak_of_the_cations": 0.419, "closest_pair_across_without_hydrogen": {"atoms": "S–O", "angstrom": 2.83}, "hydrogens_on_no_anion": 0, "oxygens_with_two_or_more_hydrogens": 0, "quench_ps": 14.1, "structure_from_learned_potential": {"lattice_angstrom": [[11.0, 0.0, 0.0], [-5.5, 9.526, 0.0], [0.0, 0.0, 25.513]], "sites_fractional": [["Mo", 0.1566, 0.6525, 0.0611], ["S", 0.8213, 0.3179, 0.0029], ["S", 0.8245, 0.3201, 0.124], ["Mo", 0.3229, 0.9851, 0.063], ["S", 0.9903, 0.652, 0.0005], ["S", 0.9918, 0.6516, 0.1234], ["Mo", 0.1576, 0.1511, 0.0623], ["S", 0.8249, 0.8189, 0.0009], ["S", 0.8236, 0.8147, 0.1222], ["Mo", 0.3256, 0.4844, 0.0605], ["S", 0.9904, 0.151, 0.0018], ["S", 0.9913, 0.1522, 0.123], ["Mo", 0.4906, 0.8187, 0.0622], ["S", 0.1558, 0.4832, 0.9998], ["S", 0.1571, 0.4829, 0.1191], ["Mo", 0.4902, 0.318, 0.0622], ["S", 0.1581, 0.9849, 0.0015], ["S", 0.1563, 0.9847, 0.1235], ["Mo", 0.6567, 0.6515, 0.0613], ["S", 0.3242, 0.3165, 0.0005], ["S", 0.3242, 0.3199, 0.1227], ["Mo", 0.8236, 0.9843, 0.0626], ["S", 0.4914, 0.6535, 0.0003], ["S", 0.4898, 0.6515, 0.1224], ["Mo", 0.6565, 0.1511, 0.0635], ["S", 0.3251, 0.8207, 0.0014], ["S", 0.323, 0.8175, 0.1231], ["Mo", 0.8259, 0.4866, 0.0622], ["S", 0.4905, 0.1506, 0.002], ["S", 0.4897, 0.1527, 0.1239], ["Mo", 0.9918, 0.8176, 0.062], ["S", 0.6581, 0.4847, 0.0011], ["S", 0.6592, 0.4862, 0.1219], ["Mo", 0.988, 0.3157, 0.0618], ["S", 0.6575, 0.9857, 0.0017], ["S", 0.6558, 0.9837, 0.1238], ["O", 0.0617, 0.8613, 0.7279], ["La", 0.4624, 0.802, 0.5297], ["O", 0.3126, 0.286, 0.5937], ["O", 0.1952, 0.1377, 0.7911], ["Dy", 0.1024, 0.2632, 0.6135], ["Dy", 0.2565, 0.7672, 0.3949], ["O", 0.9361, 0.4042, 0.794], ["La", 0.0346, 0.2833, 0.8408], ["La", 0.0132, 0.4867, 0.2912], ["O", 0.9845, 0.5478, 0.3706], ["O", 0.5233, 0.7124, 0.2757], ["O", 0.247, 0.0713, 0.5098], ["O", 0.8293, 0.9456, 0.2283], ["O", 0.1665, 0.5826, 0.7303], ["Dy", 0.1382, 0.0344, 0.4279], ["La", 0.0012, 0.6431, 0.7696], ["O", 0.4252, 0.4964, 0.3565], ["O", 0.4642, 0.0464, 0.2683], ["O", 0.0867, 0.322, 0.3132], ["O", 0.3787, 0.89, 0.4665], ["O", 0.4585, 0.4154, 0.7306], ["La", 0.1337, 0.8063, 0.522], ["O", 0.469, 0.8784, 0.3541], ["O", 0.7621, 0.0357, 0.3669], ["La", 0.2766, 0.7312, 0.6528], ["La", 0.8273, 0.4761, 0.5807], ["La", 0.3589, 0.7254, 0.8055], ["O", 0.9764, 0.0163, 0.629], ["La", 0.6148, 0.9438, 0.7172], ["O", 0.4867, 0.1906, 0.7866], ["Dy", 0.3032, 0.2914, 0.5069], ["O", 0.1787, 0.8712, 0.615], ["La", 0.3694, 0.8088, 0.2666], ["O", 0.7137, 0.2017, 0.6975], ["O", 0.5073, 0.3365, 0.4793], ["O", 0.0801, 0.2832, 0.7009], ["Dy", 0.287, 0.469, 0.7224], ["O", 0.2807, 0.5992, 0.4501], ["O", 0.2443, 0.195, 0.2545], ["La", 0.6283, 0.3498, 0.2428], ["O", 0.8355, 0.2578, 0.8894], ["Dy", 0.5687, 0.2941, 0.7044], ["O", 0.3642, 0.099, 0.3945], ["O", 0.7342, 0.4814, 0.7653], ["O", 0.8227, 0.5739, 0.2662], ["O", 0.2419, 0.2718, 0.4239], ["O", 0.9672, 0.5585, 0.5036], ["Dy", 0.4904, 0.1266, 0.4771], ["O", 0.9341, 0.3322, 0.6132], ["O", 0.1912, 0.8281, 0.3132], ["O", 0.9441, 0.0491, 0.8844], ["O", 0.1975, 0.7961, 0.8144], ["O", 0.2996, 0.5115, 0.6376], ["Dy", 0.7587, 0.9181, 0.8338], ["La", 0.5156, 0.5255, 0.6132], ["Dy", 0.3327, 0.0975, 0.6048], ["O", 0.528, 0.8802, 0.6299], ["O", 0.5587, 0.3821, 0.873], ["O", 0.7262, 0.5439, 0.4], ["O", 0.5874, 0.6792, 0.5437], ["La", 0.6841, 0.132, 0.594], ["O", 0.0931, 0.8139, 0.4291], ["Dy", 0.6057, 0.1071, 0.3427], ["La", 0.9317, 0.7263, 0.3528], ["O", 0.3849, 0.8758, 0.7298], ["Dy", 0.3883, 0.3212, 0.8109], ["O", 0.2742, 0.4438, 0.8132], ["La", 0.8378, 0.1315, 0.4542], ["O", 0.1044, 0.2889, 0.5294], ["O", 0.9529, 0.5783, 0.6687], ["Dy", 0.2866, 0.9945, 0.7611], ["O", 0.6705, 0.2159, 0.4167], ["Dy", 0.8315, 0.4383, 0.4373], ["O", 0.7801, 0.7987, 0.3202], ["Dy", 0.5021, 0.3661, 0.3933], ["Dy", 0.9624, 0.7851, 0.6498], ["Dy", 0.6527, 0.6334, 0.745], ["O", 0.3655, 0.1153, 0.6871], ["La", 0.0072, 0.0513, 0.7305], ["Dy", 0.115, 0.4832, 0.5083], ["Dy", 0.1976, 0.4292, 0.3889], ["O", 0.7043, 0.9927, 0.5267], ["O", 0.8849, 0.1192, 0.7883], ["O", 0.7415, 0.2766, 0.52], ["La", 0.3391, 0.4612, 0.2696], ["O", 0.7846, 0.2425, 0.2773], ["O", 0.4784, 0.6833, 0.7345], ["O", 0.7827, 0.8627, 0.7529], ["O", 0.2486, 0.6069, 0.3318], ["O", 0.9963, 0.3572, 0.4369], ["O", 0.2076, 0.5741, 0.2288], ["O", 0.9281, 0.9741, 0.4668], ["O", 0.6495, 0.679, 0.8359], ["O", 0.2313, 0.6759, 0.5595], ["O", 0.7205, 0.6601, 0.6616], ["O", 0.9105, 0.7237, 0.5664], ["O", 0.075, 0.0021, 0.3454], ["Dy", 0.2939, 0.064, 0.3116], ["La", 0.9364, 0.0741, 0.307], ["La", 0.7047, 0.2993, 0.8255], ["O", 0.4672, 0.0453, 0.5593], ["O", 0.538, 0.4896, 0.2304], ["Dy", 0.9395, 0.3739, 0.7], ["La", 0.8245, 0.8721, 0.5456], ["O", 0.5745, 0.9237, 0.8147], ["O", 0.5323, 0.2816, 0.3199], ["O", 0.5995, 0.3411, 0.6191], ["La", 0.5816, 0.75, 0.3645], ["Dy", 0.7115, 0.7056, 0.2441], ["H", 0.8497, 0.9863, 0.1938], ["H", 0.7682, 0.1844, 0.2468], ["H", 0.1889, 0.5621, 0.1916], ["H", 0.2384, 0.1681, 0.2182], ["H", 0.559, 0.3911, 0.9105], ["H", 0.978, 0.0273, 0.9156], ["H", 0.8107, 0.21, 0.9225], ["H", 0.6333, 0.6051, 0.8601]]}, "structure_after_r2scan": {"lattice_angstrom": [[11.0, 0.0, 0.0], [-5.5, 9.526, 0.0], [0.0, 0.0, 25.513]], "sites_fractional": [["Mo", 0.2272, 0.6666, 0.0556], ["S", 0.8952, 0.3365, 0.9954], ["S", 0.8937, 0.3336, 0.1179], ["Mo", 0.3938, 0.0002, 0.0556], ["S", 0.06, 0.666, 0.9945], ["S", 0.0612, 0.6683, 0.117], ["Mo", 0.227, 0.1669, 0.0555], ["S", 0.8937, 0.8334, 0.9941], ["S", 0.8945, 0.8328, 0.1163], ["Mo", 0.3953, 0.4998, 0.0554], ["S", 0.0601, 0.1677, 0.9945], ["S", 0.0603, 0.1661, 0.1172], ["Mo", 0.5599, 0.8331, 0.0554], ["S", 0.2269, 0.4992, 0.9944], ["S", 0.2296, 0.4993, 0.1162], ["Mo", 0.5598, 0.3328, 0.0556], ["S", 0.2273, 0.0004, 0.9941], ["S", 0.2271, 0.0003, 0.1168], ["Mo", 0.7268, 0.667, 0.0557], ["S", 0.3936, 0.3329, 0.994], ["S", 0.3934, 0.3326, 0.1168], ["Mo", 0.8939, 0.9999, 0.0554], ["S", 0.5608, 0.6668, 0.994], ["S", 0.5607, 0.6677, 0.1171], ["Mo", 0.7279, 0.1683, 0.0556], ["S", 0.3931, 0.8332, 0.9942], ["S", 0.3935, 0.8332, 0.117], ["Mo", 0.8942, 0.5007, 0.0566], ["S", 0.5611, 0.1668, 0.9941], ["S", 0.5603, 0.1667, 0.117], ["Mo", 0.0607, 0.8335, 0.0553], ["S", 0.7279, 0.5004, 0.995], ["S", 0.7261, 0.4998, 0.1173], ["Mo", 0.0602, 0.3333, 0.0563], ["S", 0.7274, 0.0003, 0.9945], ["S", 0.7262, 0.0004, 0.1162], ["O", 0.0387, 0.8547, 0.7346], ["La", 0.4375, 0.8039, 0.5352], ["O", 0.2975, 0.2875, 0.597], ["O", 0.1798, 0.1442, 0.7987], ["Dy", 0.088, 0.2721, 0.6193], ["Dy", 0.2168, 0.7569, 0.3966], ["O", 0.9207, 0.3982, 0.8062], ["La", 0.0307, 0.2816, 0.8436], ["La", 0.9706, 0.4767, 0.2945], ["O", 0.9573, 0.548, 0.374], ["O", 0.4895, 0.7118, 0.2723], ["O", 0.2258, 0.0736, 0.5098], ["O", 0.8247, 0.9268, 0.2247], ["O", 0.1452, 0.5768, 0.7402], ["Dy", 0.1065, 0.0367, 0.4309], ["La", 0.9767, 0.6363, 0.782], ["O", 0.3932, 0.489, 0.353], ["O", 0.4288, 0.0437, 0.2675], ["O", 0.0522, 0.312, 0.3115], ["O", 0.3394, 0.8783, 0.4681], ["O", 0.4491, 0.4164, 0.7378], ["La", 0.1126, 0.8069, 0.5243], ["O", 0.4257, 0.8747, 0.3535], ["O", 0.7202, 0.0257, 0.3679], ["La", 0.2355, 0.7166, 0.6572], ["La", 0.8173, 0.4822, 0.5853], ["La", 0.3423, 0.7312, 0.809], ["O", 0.9656, 0.0223, 0.6351], ["La", 0.5911, 0.9289, 0.7143], ["O", 0.4659, 0.1813, 0.7885], ["Dy", 0.2827, 0.292, 0.5106], ["O", 0.1629, 0.8756, 0.6173], ["La", 0.3251, 0.8024, 0.2675], ["O", 0.696, 0.196, 0.7156], ["O", 0.4841, 0.3317, 0.4808], ["O", 0.0612, 0.2875, 0.7082], ["Dy", 0.272, 0.4667, 0.7308], ["O", 0.2487, 0.5934, 0.4458], ["O", 0.2621, 0.212, 0.2526], ["La", 0.5725, 0.3322, 0.245], ["O", 0.8083, 0.2086, 0.8957], ["Dy", 0.5534, 0.2912, 0.7089], ["O", 0.3342, 0.0944, 0.3955], ["O", 0.7382, 0.481, 0.7521], ["O", 0.7795, 0.5609, 0.2676], ["O", 0.2248, 0.2768, 0.4267], ["O", 0.9447, 0.5613, 0.504], ["Dy", 0.4499, 0.114, 0.4762], ["O", 0.9083, 0.3253, 0.6224], ["O", 0.153, 0.8238, 0.3147], ["O", 0.9278, 0.0313, 0.8897], ["O", 0.1834, 0.8006, 0.8223], ["O", 0.2752, 0.5049, 0.6451], ["Dy", 0.7482, 0.9143, 0.8326], ["La", 0.4905, 0.5275, 0.6174], ["Dy", 0.3198, 0.1007, 0.6086], ["O", 0.4998, 0.8708, 0.6301], ["O", 0.5701, 0.3669, 0.8706], ["O", 0.696, 0.5382, 0.4032], ["O", 0.5606, 0.676, 0.5484], ["La", 0.6661, 0.1377, 0.5946], ["O", 0.0633, 0.8181, 0.43], ["Dy", 0.5688, 0.1027, 0.345], ["La", 0.8943, 0.7222, 0.3592], ["O", 0.3635, 0.8707, 0.7337], ["Dy", 0.3865, 0.3202, 0.8171], ["O", 0.27, 0.4471, 0.8213], ["La", 0.8035, 0.1262, 0.4569], ["O", 0.0918, 0.3008, 0.5351], ["O", 0.9626, 0.5914, 0.6654], ["Dy", 0.2654, 0.9914, 0.7645], ["O", 0.6373, 0.2092, 0.4196], ["Dy", 0.7997, 0.431, 0.4415], ["O", 0.7426, 0.7933, 0.3225], ["Dy", 0.472, 0.3654, 0.3958], ["Dy", 0.9507, 0.7898, 0.6537], ["Dy", 0.6474, 0.631, 0.7451], ["O", 0.3385, 0.1159, 0.6911], ["La", 0.9948, 0.0552, 0.7332], ["Dy", 0.0907, 0.4823, 0.5066], ["Dy", 0.1658, 0.4195, 0.3885], ["O", 0.68, 0.9895, 0.5298], ["O", 0.8675, 0.1184, 0.7927], ["O", 0.7435, 0.282, 0.5212], ["La", 0.3044, 0.463, 0.2684], ["O", 0.7444, 0.2328, 0.2781], ["O", 0.4665, 0.6807, 0.7402], ["O", 0.7639, 0.8653, 0.7508], ["O", 0.2175, 0.6, 0.3294], ["O", 0.9683, 0.35, 0.4366], ["O", 0.1559, 0.5641, 0.2253], ["O", 0.9046, 0.9781, 0.4715], ["O", 0.6922, 0.6842, 0.8348], ["O", 0.2034, 0.6659, 0.5619], ["O", 0.7049, 0.6576, 0.6612], ["O", 0.8932, 0.7283, 0.5699], ["O", 0.0443, 0.0095, 0.347], ["Dy", 0.2574, 0.0577, 0.3149], ["La", 0.8916, 0.0637, 0.3085], ["La", 0.6842, 0.222, 0.8187], ["O", 0.4459, 0.0431, 0.5585], ["O", 0.5058, 0.4905, 0.2232], ["Dy", 0.9203, 0.3798, 0.7065], ["La", 0.7997, 0.8692, 0.5505], ["O", 0.569, 0.9374, 0.8203], ["O", 0.5048, 0.2765, 0.3242], ["O", 0.5883, 0.3175, 0.6226], ["La", 0.5358, 0.7439, 0.3627], ["Dy", 0.6819, 0.6962, 0.2466], ["H", 0.873, 0.9718, 0.193], ["H", 0.7202, 0.1715, 0.248], ["H", 0.1241, 0.5487, 0.1895], ["H", 0.2252, 0.1761, 0.2183], ["H", 0.5998, 0.3926, 0.9063], ["H", 0.998, 0.0035, 0.8907], ["H", 0.7931, 0.1312, 0.9177], ["H", 0.6688, 0.6025, 0.8561]]}, "definitions": "The barrier for holes is the channel's valence edge less the insulator's, and that for electrons is the insulator's conduction edge less the channel's. By our own rule, the glass's valence edge passes over one filled level for every 20 anions, which in oxides usually puts it 0.2 to 0.7 eV under the highest, and with nitrogen can put it further. Its conduction edge passes over up to as many empty levels that are spread over fewer than ten atoms.", "run_times": ["r²SCAN and HSE06 on the channel in our DFT code, 2 runs (3 to 12 atoms): 8 to 30 s each on 16 vCPUs (AMD EPYC, Intel Xeon).", "melt, quench and vibrations of the glass with PET-MAD, 6 runs (95 atoms): 1,650 to 1,878 s each on 4 vCPUs (AMD EPYC).", "r²SCAN relaxation of the glass in our DFT code, 6 runs (95 atoms): 185 to 616 s each on 16 vCPUs (AMD EPYC, Intel Xeon).", "levels of the glass in our DFT code, once with HSE06 and twice with dielectric-dependent PBE0, 6 runs (95 atoms): 263 to 731 s each on 16 vCPUs (AMD EPYC, Intel Xeon).", "melt and quench of the film with PET-MAD, 16 runs (117 atoms): 627 to 2,096 s each on 4 vCPUs (AMD EPYC, Intel Xeon).", "relaxation of the sheet on the film with PET-MAD and D3, 16 runs (153 atoms): 317 to 634 s each on 4 vCPUs (AMD EPYC).", "r²SCAN+rVV10 relaxation of the stack in our DFT code, 16 runs (153 atoms): 85 to 170 s each on 16 vCPUs (AMD EPYC)."]}